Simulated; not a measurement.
{"formula": "RbNa3Ga4Se6", "space_group": "C2/m", "property": "orbital make-up of the electronic states", "method": {"name": "r²SCAN+rVV10, with Löwdin's projections of the states", "program": "our DFT code", "known_error": "In our tests on 61 crystals, our DFT code and VASP agreed within 0.05 eV on a centre and 1 point on a share nine times in ten, but another choice of orbitals often changes a share by 10 to 60% of itself, and typically moves a centre by 0.1 eV, or by 0.3 for an early metal's d and 0.7 for a metal's p."}, "notes": ["Our DFT code projects the states on free atoms' orbitals, made orthogonal by Löwdin's method, and our own script averages over energy, so counts and shares are approximate.", "A shell's centre is the mean energy of the middle 80% of its filled states, over all its element's atoms, and its marks are the means around their 10% and 90% points. Its count includes its share of the bonds, so a formally empty shell has one too.", "Energies are from the valence-band top, and states are counted down to −17 eV. A shell may have gaps between its marks, so its centre is a mean and needn't be a level. Weight in a distant band can pull a mark far out, and the centre too.", "The shares of the highest filled and the lowest empty state are means over any states that are degenerate with them. Those within 0.3 eV can differ, since a flatter band nearby can outweigh that state.", "The rest of the states lies in shells that aren't named, such as most elements' outer s, or in no orbital, as between the atoms. At the lowest empty state it is so large that the named shells are a poor description. Most metals' empty p shells aren't projected on, so their neighbours' counts and shares take in part of that weight.", "These states are calculated without spin–orbit coupling, which would split Rb 4p and Se 4p.", "The remaining notes are on the crystal's structure and ground state.", "The gap in r²SCAN+rVV10 is typically 20 to 30% too narrow, by our tests."], "structure": {"cell": {"a": 6.809, "b": 12.159, "c": 8.897, "beta": 105.1}, "sites": [["Rb", "2a", 0, 0, 0], ["Na", "2d", 0, 0.5, 0.5], ["Na", "4g", 0, 0.3358, 0], ["Ga", "8j", 0.0522, 0.1636, 0.6398], ["Se", "4i", 0.2623, 0, 0.7419], ["Se", "8j", 0.2417, 0.1782, 0.2449]], "relaxed_in": "r²SCAN+rVV10", "starting_structure": "a calculated one, made by putting other elements into a structure from the Materials Project or the Crystallography Open Database and relaxing it with the learned potential PET-OMat"}, "values": {"filled_shells": {"Rb 4p": {"electrons_per_atom": 6.0, "centre_eV": -10.79, "lower_mark_eV": -11.2, "upper_mark_eV": -10.7}, "Ga 4s": {"electrons_per_atom": 1.1, "centre_eV": -6.51, "lower_mark_eV": -12.0, "upper_mark_eV": -2.6}, "Ga 4p": {"electrons_per_atom": 1.8, "centre_eV": null, "lower_mark_eV": null, "upper_mark_eV": -1.1}, "Se 4p": {"electrons_per_atom": 4.8, "centre_eV": -2.37, "lower_mark_eV": -5.0, "upper_mark_eV": -1.0}}, "shares_within_0.3_eV_of_the_valence_band_top_percent": {"Se 4p": 67, "Ga 4p": 18, "Ga 4s": 9, "the rest": 6}, "shares_within_0.3_eV_of_the_conduction_band_bottom_percent": {"Ga 4s": 30, "Se 4p": 27, "Ga 4p": 7, "the rest": 37}, "shares_of_the_highest_filled_state_percent": {"Se 4p": 71, "Ga 4p": 15, "Ga 4s": 11, "the rest": 4}, "shares_of_the_lowest_empty_state_percent": {"Ga 4s": 30, "Se 4p": 22, "Ga 4p": 6, "the rest": 42}}, "ground_state": {"method": "r²SCAN+rVV10", "program": "our DFT code", "energy_above_hull_meV_per_atom": 28, "magnetic_order": "none"}, "notes_on_the_results": {"notes": ["Part of Ga 4p lies far down, among the s bands, which pull its lower mark down to −12.7 eV, and can pull its centre too, which comes out at −4.57 eV, so neither is given as a value.", "The highest energy at which Rb 4p holds most of the states is −10.67 eV, and the next band begins 3.25 eV above that."]}, "run_times": {"this_property": ["Our DFT code, r²SCAN+rVV10 single point with density of states (14 atoms, 75 k-points, 700-point k-mesh for the density of states): 72 s on 16 vCPUs (Intel Xeon)."]}}